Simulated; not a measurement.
{"molecule": "Ni(OH)2", "what": "How dihydroxonickel ionises, takes up an electron and breaks into ions, in the gas", "formula": "H2NiO2", "ligands": {"OH": "hydroxo"}, "about": "Each species is calculated as one molecule in vacuum, in its lowest form found. Molecules are chosen to fill series, and some have never been made.", "series": ["The ions of M(OH)2, in the gas", "The ions of Ni(OH)X, in the gas", "The ions of NiX2, in the gas", "The ions of NiCp₂₋ₙ(OH)ₙ, in the gas", "The ions of Ni(MeCp)₂₋ₙ(OH)ₙ, in the gas", "The ions of Ni(EtCp)₂₋ₙ(OH)ₙ, in the gas", "The ions of NiF₂₋ₙ(OH)ₙ, in the gas", "The ions of NiCl₂₋ₙ(OH)ₙ, in the gas", "The ions of Ni(OH)₂₋ₙ(acac)ₙ, in the gas", "The ions of Ni(OH)₂₋ₙ(Me-amd)ₙ, in the gas", "The ions of Ni(OH)₂₋ₙ(iPr-amd)ₙ, in the gas", "The ions of Ni(OH)₂₋ₙ(dmap)ₙ, in the gas", "The ions of Ni(OH)₂₋ₙ(dmamp)ₙ, in the gas", "Ions by the loss of OH from M(OH)2, in the gas", "Ions by the loss of OH from Ni(OH)X, in the gas", "Ions by the loss of X from Ni(OH)X, in the gas", "Ions by the loss of X from NiX2, in the gas"], "method": {"program": "PySCF 2.15.1, with density fitting. Our own code converges most of its orbitals, by direct minimisation, moves the atoms, and does some of its sums in a faster order.", "structures": "Relaxed in ωB97X-D3(BJ) and def2-TZVP (def2-SVP on C and H past 12 atoms), with core potentials beyond Kr, and with diffuse s and p functions for an anion. Differences of its forces gave the harmonic vibrations. Hirshfeld's charges and spins rest on spherical, spin-restricted Hartree–Fock atoms in their ground configurations, with fractional fillings.", "search": "A neutral's shapes, conformers and spins were searched with the learned potential OrbMol-v2, and then with DFT. Each ion was relaxed in its likely spins, first in def2-SVP, from the neutral's structure, from forms that the potential proposed and, with up to 8 atoms, from stretched and bent ones. It's the lowest form that any start reached, even if its bonds changed. Other isomers weren't searched for, and may lie lower.", "energies": "Differences of single points on those structures, with all electrons and scalar relativity (X2C), in x2c-TZVPPall with diffuse s, p and d functions (on H, x2c-TZVPall with a diffuse s). Each electronic state is the lowest found in ωB97X-D3(BJ), and the other methods start from it. Open shells are unrestricted, and so is a singlet where that was found to lower it. The main method is ωB97M-V, whose VV10 term is added after convergence, and B2GP-PLYP is a double hybrid. Each species has the spin that is lowest in ωB97M-V, unless all three other functionals put another lower. PBE0, and r²SCAN more so, tend to spread a hole or an extra electron too widely, which makes such ions too stable. An anion counts only if it holds its electron, in ωB97M-V and at its own structure, since the energy of one that doesn't depends on the basis.", "CCSD(T)": "On BHandHLYP's determinant of the same state, in x2c-QZVPPall with diffuse s to f functions (on H, x2c-TZVPPall with diffuse s and p). The empty orbitals are cut to the natural ones with fillings over about 10⁻⁴, and MP2 adds the rest. The valence is correlated, with the outer core of groups 1 to 12 and the filled d shell of groups 13 and 14. It isn't extrapolated to a complete basis.", "shared_terms": "Every method's value includes the same spin–orbit shift, from two-component X2C with Boettger's screening, in a split-valence basis, with 30% exact and 70% non-collinear Slater exchange, whose spin part is scaled where a transition metal's spin would otherwise change. In tests that scaling itself lowered a state by up to 0.14 eV (2% of an ionisation energy), and which states had it isn't recorded. The shift can also miss much of a degenerate level's lowering, which matters most in small radicals of heavy metals. Adiabatic values and thresholds are for 0 K, with the same unscaled zero-point energies. Vertical ones have none. An affinity is positive where the anion lies below the neutral.", "neutrals_whose_search_was_refined_in_PBE0-D3(BJ)_in_dft": ["OH"]}, "checks_against_measurements": ["On 24 measured vertical ionisation energies of transition metals' compounds (d⁰ and d¹⁰ halides and oxides, metallocenes and two carbonyls), ωB97M-V is off by a mean of 0.22 eV (2.3%), which passes the limit of 5% that was set beforehand, as do its trends. It had no case like this one, so this counts as unchecked.", "On 23 measured adiabatic ionisation energies of transition metals' compounds (small oxides, carbonyls, Cp compounds and three monofluorides), ωB97M-V is off by a mean of 0.22 eV (2.9%), which passes the limit of 5% that was set beforehand, as do its trends. It had no case like this one, so this counts as unchecked.", "On 36 measured adiabatic electron affinities of transition metals' compounds (mostly oxides and carbonyls, with only two halides), ωB97M-V is off by a mean of 0.20 eV (9.8%), which passes the limit of 12% that was set beforehand, as do its trends. It had no case like this one, so this counts as unchecked.", "On 14 measured vertical detachment energies (two thirds of them of metal halides' closed-shell anions), ωB97M-V is off by a mean of 0.13 eV (2.7%), but that is too few to judge. It gave no value for 1 more. Its mean signed error is -2.0%, and its largest is 0.22 eV. Its differences between related molecules are 17% off, and 5 of the 5 that are clearly not zero have the right sign. The other methods' mean errors are PBE0-D3(BJ) 11.1% on 14, r²SCAN-D4 15.0% on 14, B2GP-PLYP-D3(BJ) 5.4% on 14, CCSD(T) 1.2% on 14.", "On 16 measured thresholds of dissociative ionisation (of halomethanes, three hydrides and three carbonyls), ωB97M-V is off by a mean of 0.25 eV (2.1%), which passes the limit of 3% that was set beforehand, as do its trends. It had no case like this one, so this counts as unchecked.", "Vertical affinities and the other thresholds have no check of their own."], "check_of_the_search": "120 of these molecules, of up to 25 atoms, were drawn at random and calculated again from other starts, with twice the search. Of 63 main-group ones, 59 kept their ionisation energies and adiabatic affinity within 0.05 eV (about 0.5% of an ionisation energy), and in 1 a value changed by over 0.2 eV or only one search found the ion. Of 57 with a transition metal, 54 kept their ionisation energies and adiabatic affinity within 0.05 eV (about 0.5% of an ionisation energy), and in none a value changed by over 0.2 eV or only one search found the ion.", "check_in_a_second_code": "Psi4 1.11 repeated ωB97M-V's single points for 56 small molecules drawn at random, from its own first guess and with no search for the electronic state. Of 99 adiabatic ionisation energies and affinities, 88 agree within 0.02 eV (about 0.2% of an ionisation energy, or 1% of an affinity), and 9 differ by over 0.1 eV. In 8 of those Psi4's total energies are the higher, as they would be if it stopped in a higher state. The median difference is 0.3 meV. ", "doubts": ["Some of these results are doubtful; see the notes after them."], "ionisation": {"vertical_ionisation_energy": {"eV": {"ωB97M-V": 10.58, "PBE0-D3(BJ)": 10.25, "r²SCAN-D4": 9.98, "B2GP-PLYP-D3(BJ)": 10.9, "CCSD(T)": 10.71}, "agreement": "They agree on its sign, and span 0.92 eV (9% of ωB97M-V's).", "of_which_eV": {"spin–orbit": 0.0}}, "adiabatic_ionisation_energy": {"eV": {"ωB97M-V": 10.25, "PBE0-D3(BJ)": 9.98, "r²SCAN-D4": 9.71, "B2GP-PLYP-D3(BJ)": 10.73, "CCSD(T)": 10.38}, "agreement": "They agree on its sign, and span 1.02 eV (10% of ωB97M-V's).", "of_which_eV": {"zero-point": -0.03, "spin–orbit": 0.01}}, "the_ion's_relaxation_from_the_neutral's_structure_in_ωB97M-V_eV": -0.31, "the_orbital_that_is_emptied_in_ωB97M-V": {"percent_on": {"Ni 3d": 83, "Ni 4s": 12}, "rms_radius_Å": 0.9, "without_that_electron_it_is_a": "quartet"}}, "attachment": {"vertical_electron_affinity": {"eV": {"ωB97M-V": 1.36, "PBE0-D3(BJ)": 1.3, "r²SCAN-D4": 1.33, "B2GP-PLYP-D3(BJ)": 1.27, "CCSD(T)": 1.56}, "agreement": "They agree on its sign, and span 0.29 eV (21% of ωB97M-V's).", "of_which_eV": {"spin–orbit": -0.01}}, "adiabatic_electron_affinity": {"eV": {"ωB97M-V": 1.62, "PBE0-D3(BJ)": 1.53, "r²SCAN-D4": 1.54, "B2GP-PLYP-D3(BJ)": 1.58, "CCSD(T)": 1.76}, "agreement": "They agree on its sign, and span 0.23 eV (14% of ωB97M-V's).", "of_which_eV": {"zero-point": 0.02, "spin–orbit": 0.0}}, "anion's_vertical_detachment_energy": {"eV": {"ωB97M-V": 1.82, "PBE0-D3(BJ)": 1.74, "r²SCAN-D4": 1.76, "B2GP-PLYP-D3(BJ)": 1.76, "CCSD(T)": 2.0}, "agreement": "They agree on its sign, and span 0.26 eV (14% of ωB97M-V's).", "of_which_eV": {"spin–orbit": -0.01}}, "the_ion's_relaxation_from_the_neutral's_structure_in_ωB97M-V_eV": -0.23, "the_extra_electron's_orbital_in_the_relaxed_anion_in_ωB97M-V": {"percent_on": {"Ni 3d": 70, "Ni 4s": 25}, "rms_radius_Å": 1.2, "without_that_electron_it_is_a": "triplet"}}, "breaking": {"a_threshold_is": "The least energy that an electron has to bring, for two parts at rest in their lowest forms. An ion can appear later than that, since no barrier or rate of breaking is calculated, and attachment happens only at the molecule's resonances, which aren't calculated either. A negative threshold means that the step gives out energy. To break a bond into neutrals or an ion pair, an electron usually has to excite the molecule first, which can take several eV more than the energy given. Only the breaks that are listed were calculated, and another, such as one within a ligand or the loss of H2 or HX, may need less.", "breaks": [{"parts": [{"species": "Ni(OH)", "name": "hydroxonickel", "spins": {"Ni(OH)": "doublet", "Ni(OH)⁺": "triplet", "Ni(OH)⁻": "triplet"}, "in_ωB97M-V_eV": {"adiabatic ionisation energy": 8.36, "adiabatic electron affinity": 0.98}}, {"species": "OH", "name": "hydroxyl radical", "spins": {"OH": "doublet", "OH⁺": "triplet", "OH⁻": "singlet"}, "in_ωB97M-V_eV": {"adiabatic ionisation energy": 12.98, "adiabatic electron affinity": 1.7}}], "thresholds": [{"bond dissociation energy at 0 K": "Ni(OH)2 → Ni(OH) + OH", "eV": {"ωB97M-V": 4.03, "PBE0-D3(BJ)": 4.03, "r²SCAN-D4": 4.22, "B2GP-PLYP-D3(BJ)": 4.43, "CCSD(T)": 4.22}, "agreement": "They agree on its sign, and span 0.40 eV (10% of ωB97M-V's).", "of_which_eV": {"zero-point": -0.14, "spin–orbit": 0.0}}, {"dissociative ionisation": "e⁻ + Ni(OH)2 → Ni(OH)⁺ + OH + 2 e⁻", "eV": {"ωB97M-V": 12.38, "PBE0-D3(BJ)": 12.34, "r²SCAN-D4": 12.53, "B2GP-PLYP-D3(BJ)": 12.49, "CCSD(T)": 12.57}, "agreement": "They agree on its sign, and span 0.23 eV (2% of ωB97M-V's).", "of_which_eV": {"zero-point": -0.14, "spin–orbit": 0.0}, "dissociation_energy_of_Ni(OH)2⁺_into_these_in_ωB97M-V_eV": 2.13}, {"dissociative ionisation": "e⁻ + Ni(OH)2 → Ni(OH) + OH⁺ + 2 e⁻", "eV": {"ωB97M-V": 17.0, "PBE0-D3(BJ)": 16.99, "r²SCAN-D4": 17.22, "B2GP-PLYP-D3(BJ)": 17.36, "CCSD(T)": 17.14}, "agreement": "They agree on its sign, and span 0.37 eV (2% of ωB97M-V's).", "of_which_eV": {"zero-point": -0.18, "spin–orbit": 0.0}, "dissociation_energy_of_Ni(OH)2⁺_into_these_in_ωB97M-V_eV": 6.75}, {"dissociative attachment": "e⁻ + Ni(OH)2 → Ni(OH)⁻ + OH", "eV": {"ωB97M-V": 3.05, "PBE0-D3(BJ)": 2.95, "r²SCAN-D4": 3.05, "B2GP-PLYP-D3(BJ)": 3.26, "CCSD(T)": 3.14}, "agreement": "They agree on its sign, and span 0.31 eV (10% of ωB97M-V's).", "of_which_eV": {"zero-point": -0.15, "spin–orbit": -0.01}, "dissociation_energy_of_Ni(OH)2⁻_into_these_in_ωB97M-V_eV": 4.66}, {"dissociative attachment": "e⁻ + Ni(OH)2 → Ni(OH) + OH⁻", "eV": {"ωB97M-V": 2.32, "PBE0-D3(BJ)": 2.46, "r²SCAN-D4": 2.61, "B2GP-PLYP-D3(BJ)": 2.69, "CCSD(T)": 2.44}, "agreement": "They agree on its sign, and span 0.37 eV (16% of ωB97M-V's).", "of_which_eV": {"zero-point": -0.13, "spin–orbit": 0.0}, "dissociation_energy_of_Ni(OH)2⁻_into_these_in_ωB97M-V_eV": 3.94}, {"ion pair": "e⁻ + Ni(OH)2 → Ni(OH)⁺ + OH⁻ + e⁻", "eV": {"ωB97M-V": 10.68, "PBE0-D3(BJ)": 10.76, "r²SCAN-D4": 10.92, "B2GP-PLYP-D3(BJ)": 10.75, "CCSD(T)": 10.79}, "agreement": "They agree on its sign, and span 0.24 eV (2% of ωB97M-V's).", "of_which_eV": {"zero-point": -0.14, "spin–orbit": 0.0}}]}], "notes": ["In ωB97M-V the lowest dissociative ionisation here is e⁻ + Ni(OH)2 → Ni(OH)⁺ + OH + 2 e⁻, at 12.38 eV. It's the lowest in the other methods too.", "In ωB97M-V the lowest dissociative attachment here is e⁻ + Ni(OH)2 → Ni(OH) + OH⁻, at 2.32 eV. It's the lowest in the other methods too."]}, "structures": [{"species": "Ni(OH)2", "spin": "triplet", "⟨S²⟩_in_ωB97M-V": 2.01, "spins_relaxed": ["singlet", "triplet"], "electronic_energies_of_other_low_spins_over_this_one_eV": {"singlet": {"ωB97M-V": 0.55, "PBE0-D3(BJ)": 0.51, "r²SCAN-D4": 0.47, "B2GP-PLYP-D3(BJ)": 0.62, "note": "This is a mixture of spins (⟨S²⟩ is 0.99 in ωB97M-V), so the pure singlet's gap may differ much. It's probably about twice as large."}}, "starts_relaxed": {"by the learned potential": 38, "by DFT": 11}, "in_ωB97X-D3(BJ)": {"parts": [{"part": "Ni", "count": 1, "Hirshfeld_charge_e": 0.48, "Hirshfeld_spin": 1.64}, {"part": "OH", "count": 2, "distances_Å": {"Ni–O": 1.734}, "Hirshfeld_charge_e": -0.24, "Hirshfeld_spin": 0.18}], "angles_degrees": {"O–Ni–O": [180]}, "zero_point_energy_eV": 0.694, "harmonic_wavenumbers_cm⁻¹": "126 179 388 501 619 668 809 3949 3951", "atoms_Å": "Ni 0.000 0.000 0.000; O -1.169 -1.232 -0.350; H -1.674 -1.360 -1.152; O 1.160 1.240 0.352; H 1.652 1.380 1.160"}}, {"species": "Ni(OH)2⁺", "spin": "quartet", "⟨S²⟩_in_ωB97M-V": 3.77, "spins_relaxed": ["doublet", "quartet"], "electronic_energies_of_other_low_spins_over_this_one_eV": {"doublet": {"ωB97M-V": 0.31, "PBE0-D3(BJ)": 0.42, "r²SCAN-D4": 0.42, "B2GP-PLYP-D3(BJ)": 0.05, "note": "This is a mixture of spins (⟨S²⟩ is 1.59 in ωB97M-V), so the pure doublet's gap may differ much."}}, "starts_relaxed": {"by the learned potential": 44, "by DFT": 8}, "in_ωB97X-D3(BJ)": {"parts": [{"part": "Ni", "count": 1, "Hirshfeld_charge_e": 0.8, "Hirshfeld_spin": 1.83}, {"part": "OH", "count": 2, "distances_Å": {"Ni–O": 1.692}, "Hirshfeld_charge_e": 0.1, "Hirshfeld_spin": 0.59}], "angles_degrees": {"O–Ni–O": [171]}, "zero_point_energy_eV": 0.661, "harmonic_wavenumbers_cm⁻¹": "106 111 425 490 636 662 680 3763 3784", "atoms_Å": "Ni 0.000 0.000 0.000; O -1.134 -1.179 -0.434; H -1.693 -1.381 -1.202; O 1.013 1.179 0.668; H 1.961 1.387 0.672"}}, {"species": "Ni(OH)2⁻", "spin": "doublet", "⟨S²⟩_in_ωB97M-V": 0.77, "spins_relaxed": ["doublet", "quartet"], "starts_relaxed": {"by the learned potential": 24, "by DFT": 6}, "in_ωB97X-D3(BJ)": {"parts": [{"part": "Ni", "count": 1, "Hirshfeld_charge_e": -0.14, "Hirshfeld_spin": 0.92}, {"part": "OH", "count": 2, "distances_Å": {"Ni–O": 1.826}, "Hirshfeld_charge_e": -0.43, "Hirshfeld_spin": 0.04}], "angles_degrees": {"O–Ni–O": [180]}, "zero_point_energy_eV": 0.674, "harmonic_wavenumbers_cm⁻¹": "148 195 343 506 615 668 712 3846 3846", "atoms_Å": "Ni 0.000 0.000 0.000; O -1.199 -1.357 -0.230; H -1.567 -1.297 -1.117; O 1.199 1.358 0.231; H 1.565 1.298 1.118"}}], "notes_on_the_results": {"doubts": ["In the reference determinant of B2GP-PLYP-D3(BJ), Ni(OH)2⁻ is a mixture of spins (⟨S²⟩ is 1.22, against 0.75 for a pure doublet), which makes B2GP-PLYP-D3(BJ) less sure.", "In the reference determinant of CCSD(T), Ni(OH) is a mixture of spins (⟨S²⟩ is 1.36, against 0.75 for a pure doublet), which makes CCSD(T) and B2GP-PLYP-D3(BJ) less sure.", "In B2GP-PLYP-D3(BJ), Ni(OH) slid away from the electronic state that it started in.", "The methods disagree on the spin of Ni(OH)⁻: the singlet is lower in B2GP-PLYP-D3(BJ), by up to 0.42 eV. The relaxed Ni(OH)⁻ is taken as the triplet in every method.", "In B2GP-PLYP-D3(BJ), Ni(OH)2⁺ at the neutral's structure slid away from the electronic state that it started in.", "In the reference determinant of B2GP-PLYP-D3(BJ), Ni(OH)2⁻ at the neutral's structure is a mixture of spins (⟨S²⟩ is 1.28, against 0.75 for a pure doublet), which makes B2GP-PLYP-D3(BJ) less sure."]}, "run_times": ["search over shapes, conformers and spins, with the learned potential OrbMol-v2, 2 runs (3 to 5 atoms): 11 to 22 s each on 4 vCPUs (AMD EPYC).", "ωB97X-D3(BJ) relaxations of a neutral species, with its vibrations, and its single points in four functionals and with spin–orbit coupling, and its ions at that structure, its Hartree–Fock orbitals and its dipole in small fields, in PySCF, 3 runs (2 to 5 atoms): 21 to 1,029 s each on 4 vCPUs (AMD EPYC).", "CCSD(T) in a quadruple-zeta basis, in PySCF, 9 runs (3 to 5 atoms): 133 to 559 s each on 8 vCPUs (AMD EPYC, Intel Xeon).", "search over the ions' shapes, conformers and spins, with the learned potential OrbMol-v2, 2 runs (3 to 5 atoms): 18 to 31 s each on 4 vCPUs (AMD EPYC).", "ωB97X-D3(BJ) relaxations of a cation, with its vibrations, and its single points in four functionals and with spin–orbit coupling, in PySCF, 3 runs (2 to 5 atoms): 16 to 568 s each on 4 vCPUs (AMD EPYC).", "ωB97X-D3(BJ) relaxations of an anion, with its vibrations, and its single points in four functionals and with spin–orbit coupling, in PySCF, 3 runs (2 to 5 atoms): 16 to 461 s each on 4 vCPUs (AMD EPYC).", "CCSD(T) in a quadruple-zeta basis, in PySCF, 3 runs (2 atoms): 8 s each on 4 vCPUs (AMD EPYC)."]}